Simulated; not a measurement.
{"formula": "YAuSi", "space_group": "Pmmm", "property": "orbital make-up of the electronic states", "method": {"name": "r²SCAN, with Löwdin's projections of the states", "program": "our DFT code", "known_error": "In our tests on 61 crystals, our DFT code and VASP agreed within 0.05 eV on a centre and 1 point on a share nine times in ten, but another choice of orbitals often changes a share by 10 to 60% of itself, and typically moves a centre by 0.1 eV, or by 0.3 for an early metal's d and 0.7 for a metal's p."}, "notes": ["Our DFT code projects the states on free atoms' orbitals, made orthogonal by Löwdin's method, and our own script averages over energy, so counts and shares are approximate.", "A shell's centre is the mean energy of the middle 80% of its filled states, over all its element's atoms, and its marks are the means around their 10% and 90% points. Its count includes its share of the bonds, so a formally empty shell has one too.", "Energies are from the Fermi level, and states are counted down to −12 eV, or −17 for Y 4d and Si 3p. A shell may have gaps between its marks, so its centre is a mean and needn't be a level. Weight in a distant band can pull a mark far out, and the centre too.", "Densities of states are of both spins, and are converged to about 5%, except beside narrow peaks and in dips. Those at the Fermi level are averaged over about 0.1 eV, so beside a steep edge they take in its tail.", "The rest of the states lies in shells that aren't named, such as most elements' outer s, or in no orbital, as between the atoms. Most metals' empty p shells aren't projected on, so their neighbours' counts and shares take in part of that weight.", "The d shell of Y is wide enough to take in part of the neighbours' states, so its weight in the filled states and at the Fermi level can be too high.", "These states are calculated without spin–orbit coupling, which would split Au 5d."], "caution": "The crystal's structure or ground state is in some doubt; see the notes after the results.", "values": {"filled_shells": {"Y 4d": {"electrons_per_atom": 2.1, "centre_eV": -2.8, "lower_mark_eV": -7.4, "upper_mark_eV": -0.4}, "Au 5d": {"electrons_per_atom": 9.5, "centre_eV": -5.55, "lower_mark_eV": -6.8, "upper_mark_eV": -4.0}, "Si 3p": {"electrons_per_atom": 3.2, "centre_eV": -3.38, "lower_mark_eV": -7.0, "upper_mark_eV": -0.8}}, "states_at_the_fermi_level_per_eV_per_atom": 0.37, "mean_states_per_eV_per_atom_in_ranges_from_the_fermi_level": {"−1.5 to 0 eV": 0.49, "−0.3 to 0 eV": 0.37, "0 to 0.3 eV": 0.39, "0 to 1.5 eV": 0.39}, "shares_at_the_fermi_level_percent": {"Y 4d": 53, "Si 3p": 21, "Au 5d": 7, "the rest": 19}, "states_at_the_fermi_level_per_eV_per_atom_of_its_element": {"Y 4d": 0.59, "Au 5d": 0.073, "Si 3p": 0.23}}, "structure": {"cell": {"a": 3.905, "b": 4.253, "c": 7.437}, "sites": [["Y", "1a", 0, 0, 0], ["Y", "1g", 0, 0.5, 0.5], ["Au", "2s", 0.5, 0, 0.3176], ["Si", "2t", 0.5, 0.5, 0.1577]], "relaxed_in": "r²SCAN", "starting_structure": "a calculated one from the Alexandria database"}, "ground_state": {"method": "r²SCAN", "program": "our DFT code", "energy_above_hull_meV_per_atom": 27, "magnetic_order": "none"}, "notes_on_the_results": {"notes": ["Within 1.5 eV of the Fermi level the density of states, per eV and atom and averaged over about 0.1 eV, is highest (0.64) at −1.05 eV. Within 1.5 eV of the Fermi level it is lowest (0.24) at +1.10 eV.", "The remaining notes are on the crystal's structure and ground state.", "The crystal lies 27 meV per atom above another structure of this formula, a measured one (COD 1510299) in space group P6_3mc."]}, "run_times": {"this_property": ["Our DFT code, r²SCAN single point with density of states (6 atoms, 360 k-points, 2,448-point k-mesh for the density of states): 7 s on 16 vCPUs (AMD EPYC)."]}}